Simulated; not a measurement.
{"formula": "UNi2Ru", "space_group": "P4/mmm", "property": "relaxed structure and formation energy", "method": {"name": "r²SCAN", "program": "dft", "known_error": "On compounds of Pa to Cm in our tests, with or without rVV10, it missed over 50 measured formation enthalpies by 0.07 to 0.08 eV per atom and 147 volumes by 2.2% on average. Its competing phases and elements may have used any of our builds. Put on one zero, their energies agreed within 0.13 meV per atom in nine of ten, but about one magnetic run in fifty ended in another state."}, "notes": ["A learned potential took the relaxation's first steps, and DFT finished it. No distortion of lower symmetry was looked for, except any that an order of spins or orbitals brings, so the crystal may be unstable against one.", "The values with spin–orbit coupling rest on a further run, with no atom moved. All the others leave it out. With Pa to Cm we haven't tested the coupling's effect on the formation energy against measurement, and it can differ much between functionals and between programs.", "The hull is built from a list of measured and predicted phases of these elements, in the same method. Most of those were relaxed by a learned potential and then loosely by DFT, which in a few left the potential's cell as it was.", "In our tests the cohesive energies of 22 transition metals missed by 0.4 eV per atom on average, and a compound carries its elements' errors in proportion.", "In our tests the cohesive energies of Th to Cm missed by up to 1 eV per atom.", "The states at the Fermi level are averaged over about 0.1 eV.", "Our list of phases has no other structure of this formula, so none was compared.", "Uranium has no stable isotope, so this crystal is radioactive.", "DFT can miss strong correlation in the 5f bands of uranium, so the real states at the Fermi level may be quite different."], "structure": {"cell": {"a": 3.773, "c": 3.978}, "sites": [["U", "1a", 0, 0, 0], ["Ni", "2e", 0, 0.5, 0.5], ["Ru", "1c", 0.5, 0.5, 0]], "relaxed_in": "r²SCAN", "before_relaxation": {"source": "a calculated one from the Alexandria database", "space_group": "P4/mmm", "cell": {"a": 3.811, "c": 4.014}, "sites": [["U", "1a", 0, 0, 0], ["Ni", "2e", 0, 0.5, 0.5], ["Ru", "1c", 0.5, 0.5, 0]]}}, "values": {"formation_energy_eV_per_atom": -0.328, "energy_above_hull_meV_per_atom": 0, "cohesive_energy_eV_per_atom": 5.59, "band_gap_eV": 0.0, "states_at_fermi_level_per_eV_per_atom": 0.42, "unenhanced_sommerfeld_coefficient_mJ_per_K2_per_mol_of_atoms": 0.99, "density_g_per_cm3": 13.39, "volume_Å3_per_atom": 14.16, "magnetic_order": "none", "formation_energy_with_spin_orbit_eV_per_atom": -0.392, "band_gap_with_spin_orbit_eV": 0.0, "states_at_fermi_level_with_spin_orbit_per_eV_per_atom": 0.33, "dimensions_of_bonding": 3, "is_polar": false, "nearest_neighbours_Å": {"Ni–Ni": 2.67, "U–Ru": 2.67}, "neighbours": {"U": "4 Ru at 2.67 Å and 8 Ni at 2.74 Å [cuboctahedron]", "Ni": "4 Ni at 2.67 Å, 4 U at 2.74 Å and 4 Ru at 2.74 Å [cuboctahedron]", "Ru": "4 U at 2.67 Å and 8 Ni at 2.74 Å [cuboctahedron]"}, "shortest_distances_of_other_pairs_Å": {"U–U": 3.77, "Ru–Ru": 3.77}, "lowest_mixture_of_other_formulas": [{"formula": "U2Ni3Ru3", "space_group": "Pmmm", "share_of_atoms": 0.667, "formation_energy_eV_per_atom": -0.327, "structure_is_from": "Alexandria"}, {"formula": "UNi4", "space_group": "C2/m", "share_of_atoms": 0.278, "formation_energy_eV_per_atom": -0.24, "structure_is_by_analogy": true}, {"formula": "UNi", "space_group": "Fd-3m", "share_of_atoms": 0.056, "formation_energy_eV_per_atom": -0.295, "structure_is_from": "Alexandria"}], "energy_above_that_mixture_meV_per_atom": -27}, "notes_on_the_results": {"notes": ["The formation energy is relative to α-U, ferromagnetic fcc Ni and hcp Ru.", "The relaxed crystal is itself among the listed phases, one from Alexandria.", "No lower state came from starting with parallel or opposed spins."]}, "run_times": {"relaxation_and_ground_state": ["The learned potential PET-OMat, first guess at the structure, which DFT may not use (4 atoms): 9 s on 4 vCPUs (AMD EPYC).", "r²SCAN single point, 11 runs: from 3 s (4 atoms, 150 k-points, spin-polarised) to 11 s (8 atoms, 384 k-points, spin-polarised, light settings) on 4 vCPUs (AMD EPYC), summing to 65 s.", "r²SCAN relaxation (4 atoms, 640 k-points, 4 steps): 15 s on 4 vCPUs (AMD EPYC).", "r²SCAN relaxation (4 atoms, 3,564 k-points, 4 steps): 55 s on 16 vCPUs (Intel Xeon).", "r²SCAN single point with band energies (4 atoms, 768 k-points, bands at 322 k-points): 7 s on 4 vCPUs (AMD EPYC).", "r²SCAN single point with density of states (4 atoms, 2,662 k-points): 10 s on 4 vCPUs (AMD EPYC).", "r²SCAN+SOC single point with density of states (4 atoms, 2,662 k-points): 11 s on 16 vCPUs (AMD EPYC).", "Together these used 25 vCPU-minutes."]}}